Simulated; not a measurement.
{"formula": "FeP2", "space_group": "Pnnm", "property": "Mössbauer parameters", "of": {"nucleus": "57Fe"}, "method": {"name": "r²SCAN", "program": "dft", "known_error": "In our tests its isomer shifts missed 37 measured ones by 0.07 mm/s on average, and its splittings were typically a quarter off, but far more in FeSi, FeP and FeSe and where d orbitals are nearly degenerate."}, "notes": ["The parameters are for atoms at rest. The splitting has the sign of eQVzz, for the excited nucleus's tabulated quadrupole moment Q of +160 mb (Stone, IAEA, INDC(NDS)-0833, 2021).", "The isomer shift is against α-iron, at room temperature, from the density at the nucleus by a straight line that is fitted to measured shifts.", "Where the asymmetry is near 1, the signs and Vzz's axis say little."], "values": {"sites": {"Fe": {"isomer_shift_mm_per_s": 0.03, "quadrupole_splitting_mm_per_s": -2.06, "Vzz_1e21_V_per_m2": -10.9, "asymmetry": 0.92, "Vzz_axis": "towards a neighbouring P"}}}, "structure": {"cell": {"a": 4.928, "b": 5.633, "c": 2.718}, "sites": [["Fe", "2a", 0, 0, 0], ["P", "4g", 0.1713, 0.3692, 0]], "relaxed_in": "r²SCAN", "starting_structure": "a calculated one from the Materials Project"}, "ground_state": {"method": "r²SCAN", "program": "dft", "energy_above_hull_meV_per_atom": 0, "magnetic_order": "none"}, "notes_on_the_results": {"notes": ["By Löwdin's projections, Fe's d orbitals hold 7.07 electrons, and dxy + dx²−y² − (dxz + dyz)/2 − dz² is −0.32, with z along the axis of Vzz. These counts move charge from anions to cations, so they compare only between sites with like neighbours, and to about 0.03 electron. A positive imbalance makes Vzz more positive, but uneven p orbitals, which aren't counted, often outweigh it.", "The remaining notes are on the crystal's structure and ground state.", "At its size, the gap in r²SCAN is typically 20 to 40% too narrow, by our tests, and can be under half the real one."]}, "run_times": {"this_property": ["r²SCAN single point with electric field gradients (6 atoms, 500 k-points): 9 s on 4 vCPUs (Intel Xeon).", "r²SCAN single point (6 atoms, 500 k-points): 8 s on 4 vCPUs (Intel Xeon).", "Together these used 68 vCPU-seconds."]}}